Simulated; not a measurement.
{"formula": "AgCuCdSiS4", "space_group": "I-4", "property": "point defect", "of": {"defect": "Ag on Cd's site"}, "method": {"name": "r²SCAN supercell at one k-point, searched from several starting structures in PBEsol, corrected for its size, and set against HSE06's band edges", "program": "VASP 6.6.1, with our DFT code for the band edges and the permittivity, and pydefect 0.10.1 for the correction", "known_error": "This sort of defect wasn't checked systematically, but donors' levels deeper than 0.1 eV were 0.4 eV from measured ones on average, and anion vacancies' 0.6 eV; formation energies were 0.5 eV off for Schottky and Frenkel pairs, nearly all in halides, and a like calculation of neutral oxygen vacancies was 0.8 eV off."}, "notes": ["Charges from +1 to −3 were calculated, in a supercell of 48 atoms whose images lie 10.3 Å apart. There, at one mean-value k-point, away from Γ, VASP relaxed 14 defect structures with PBEsol, and then, with r²SCAN, the best at each charge that the defect held. A relaxation stops, often at its first step in the second functional, once it is predicted to gain under 4 meV more in the first or 8 meV in the second, and that gain is counted. One that runs out of steps may have up to 50 meV left. The size correction (after Kumagai and Oba) uses a static permittivity of 8.5 to 9.9 by axis.", "Where Ag has a partly filled d or f shell, its levels are less sure, since r²SCAN misplaces such a shell.", "The remaining notes are on the crystal's structure and ground state.", "r²SCAN puts Cu's and Ag's filled d levels too high, so such a compound's gap is typically 0.6 to 1.1 eV too narrow, and can close."], "caution": "Some of these results are doubtful; see the notes after them.", "structure": {"cell": {"a": 5.555, "c": 10.663}, "sites": [["Ag", "2a", 0, 0, 0], ["Cu", "2b", 0, 0, 0.5], ["Cd", "2c", 0, 0.5, 0.25], ["Si", "2d", 0, 0.5, 0.75], ["S", "8g", 0.1992, 0.2644, 0.6291]], "relaxed_in": "r²SCAN", "starting_structure": "a calculated one from the Open Quantum Materials Database"}, "values": {"host_band_gap_eV": 2.12, "stable_charges": [0, -1], "transition_levels": [{"charges": "0/-1", "above_valence_band_eV": 0.16, "below_conduction_band_eV": 1.96, "kind": "probably a shallow acceptor"}], "formation_energy_with_fermi_level_at_valence_band_top_eV": {"0": 0.93, "-1": 1.08}, "formation_energy_with_fermi_level_in_mid_gap_eV": 0.02, "growth_for_these_energies": {"favours_the_defect": "most", "chemical_potentials_from_elements_at_0_K_eV": {"Ag": 0.0, "Cd": -1.1}, "in_equilibrium_with": ["the phases into which the crystal would decompose, in its place", "solid Ag₂CdSiS₄ (structure by analogy)", "solid Cu₂CdSiS₄ from the Materials Project", "solid Cu₃SiS₄ from Alexandria"]}, "opposite_growth": {"chemical_potentials_from_elements_at_0_K_eV": {"Ag": 0.0, "Cd": -1.0}, "in_equilibrium_with": ["the phases into which the crystal would decompose, in its place", "elemental Ag", "solid Ag₂CdSiS₄ (structure by analogy)", "solid Cd₂SiS₄ from Alexandria"], "adds_to_formation_energy_eV": 0.1}, "unpaired_electrons": {"0": 1, "-1": 0}}, "ground_state": {"method": "r²SCAN", "program": "our DFT code", "energy_above_hull_meV_per_atom": 11, "magnetic_order": "none"}, "notes_on_the_results": {"notes": ["Aligned by the mean electrostatic potential, HSE06's valence-band top lies 0.68 eV below r²SCAN's, and its conduction-band bottom 0.17 eV above r²SCAN's, whose gap is 1.27 eV with the supercell's settings. Unless it is said below, a deep level stays put while those edges move, so its depth changes by that edge's shift.", "At a charge of 0 the hole has a wide orbital made of the band's own states, so that hole's energy is counted from the valence-band top, and moves with it from r²SCAN to HSE06.", "At a charge of −1, it has 4 S at 2.56 Å, where Cd had 4 S at 2.57 Å. At a charge of 0, with one unpaired electron and 39% of the atoms' spin on four Cu, it has 4 S at 2.54 to 2.57 Å, where Cd had 4 S at 2.57 Å.", "These energies put the crystal 11 meV per atom above its competing phases of other formulas, which is within the functional's error, so it is taken as level with them, which narrows the chemical potentials' range or fixes them.", "The following capture's numbers are only for information, and aren't settled, since a carrier has a wide orbital, which so small a cell confines. At a charge of 0 the defect can capture an electron from the conduction-band bottom, which frees 1.96 eV. The atoms then move, by 0.9 amu^½ Å in mass-weighted distance, and give 0.10 eV to phonons, so the emission peaks at 1.86 eV. Of that relaxation, 0.08 eV is the correction for the cell's size, mostly for the ions' polarisation beyond it. The motion and its forces are only those within the cell. They relax too little within the cell for the phonons' energy to be told from noise, but by a classical estimate the band is 0.17 eV wide at half its height at 300 K. As it came, that energy is 33 meV, for a Huang–Rhys factor of 3.0, which is only for information. The two states' parabolas cross 8.7 eV up, which is the classical barrier to capture without light. Any error in HSE06's gap passes into these energies.", "With the Fermi level at the valence-band top, the formation energy is 1.18 eV at a charge of +1. By these runs that charge is never stable, and in a larger cell the defect may not keep it.", "With the Fermi level less than 1.03 eV below the conduction-band bottom its energy is below zero, so it would form until it had pushed the Fermi level back.", "The level (0/−1) is probably shallow, since nearly all of its depth is the correction for the cell's size. Only the nearest neighbours are listed, so longer bonds may be left out."]}, "run_times": {"this_property": ["Our DFT code, r²SCAN single point (8 atoms, 4×4×4 k-mesh): 8 s on 4 vCPUs (AMD EPYC).", "Our DFT code, HSE06 single point with band energies (8 atoms, 5×5×5 k-mesh, bands at 1 k-point): 57 s on 16 vCPUs (AMD EPYC).", "Our DFT code, r²SCAN single point with band energies (8 atoms, 128 k-points, bands at 4 k-points): 10 s on 4 vCPUs (AMD EPYC).", "Our DFT code, r²SCAN DFPT Γ-point phonons, permittivity and Born charges with their ground state (8 atoms, 128 k-points, further k-points of its own for the field's response): 43 s on 16 vCPUs (AMD EPYC).", "pydefect, finite-size charge corrections, 16 runs: 2 to 3 s each on 4 vCPUs, summing to 38 s.", "Its runs, timed or not, include those on the perfect crystal, and any on an element, but not those behind its hull of competing phases."]}}